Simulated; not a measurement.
{"formula": "Nd5Co21B4", "space_group": "P6/mmm", "property": "optical response and colour of a metal", "method": {"name": "r²SCAN", "program": "our DFT code", "known_error": "In our tests on 21 metals, its reflectance near 633 nm missed the measured one by 4 percentage points in the median, but by 19 to 28 in copper, TiN and AuAl₂, and in an earlier test by 38 in VN."}, "notes": ["The spectrum is that of independent particles, without local fields or spin–orbit coupling. The free electrons' damping isn't calculated, but taken as 0.1 eV. The transitions between bands are smeared by 0.1 eV, and their lifetimes, which would smooth peaks and dips, are left out.", "A reflectance is a flat surface's at normal incidence, and the colour is that of its mirror reflection in daylight. They and ε are means over polarisations. The film is free-standing and has that mean ε, and the sunlight is AM1.5G. The sphere is far smaller than the wavelength, and a value for a range is a mean over photon energy.", "These are the figures of the magnetic order that is given, and can change much with that order. The plasma energy and colour can be far off if the moments are false. Its magnetic order, with its orbitals, has less symmetry than the structure, and so adds to any difference between polarisations. Domains, or warmth, would average that part out. The 4f electrons of Nd are held in the core, so every transition from or to them is missing.", "The lowest plasmon is taken as the first energy at which ε₁ rises through zero with an ε₂ under 2, or under 5 if that zero is sharp. The strongest peak of energy loss can lie far higher. Over 8 eV ε₁ often grazes zero, so the plasmon can be many eV wide, and another zero could have counted. Its energy hasn't been tested against measurement.", "The remaining notes are on the crystal's structure and ground state.", "Nd is calculated as trivalent, with its 4f electrons held in the core, so their moment and levels are left out. Its PAW file is pslibrary's, regenerated with an added f projector that was set by agreement with VASP.", "r²SCAN puts the magnetic metals Cr, Fe and Co too low in energy beside many of their compounds, so one that has been made can seem unstable, most of all where that element is among its competing phases.", "r²SCAN can give a metal moments that are too large, or that the real one lacks, and can choose the wrong order."], "caution": "The crystal's structure or ground state is in some doubt; see the notes after the results.", "values": {"unscreened_plasma_energy_of_free_electrons_eV": 2.55, "least_unscreened_plasma_energy_over_polarisations_eV": 2.3, "polarisation_of_plasmon_and_onset": "along c", "lowest_plasmon_eV": 14.17, "interband_onset_eV": null, "reflectance_percent": {"450 nm": 54, "550 nm": 58, "633 nm": 59, "650 nm": 60}, "permittivity_at_633_nm": {"ε1": -3.7, "ε2": 23}, "interband_ε2": {"0.5 eV": 92, "0.75 eV": 64, "1 eV": 48, "1.25 eV": 37, "1.5 eV": 30, "2 eV": 23, "3 eV": 15, "5 eV": 7.0}, "plasmonic_quality_−ε1/ε2_at_633_nm": 0.16, "colour_CIELAB": {"L*": 81, "a*": 0, "b*": 3, "C*": 3}, "sunlight_absorbed_by_an_opaque_piece_percent": 38, "daylight_through_a_10_nm_film_percent": 21, "width_of_hyperbolic_range_eV": 0.0, "absorption_of_a_small_sphere_in_water_um2_per_um3": {"400 to 700 nm": 15, "700 to 1350 nm": 4.3}, "mean_interband_ε2_from_800_to_2500_nm": 51}, "structure": {"cell": {"a": 5.102, "c": 17.368}, "sites": [["Nd", "1a", 0, 0, 0], ["Nd", "2e", 0, 0, 0.195], ["Nd", "2e", 0, 0, 0.391], ["Co", "2c", "1/3", "2/3", 0], ["Co", "3g", 0.5, 0, 0.5], ["Co", "4h", "1/3", "2/3", 0.3903], ["Co", "6i", 0.5, 0, 0.1119], ["Co", "6i", 0.5, 0, 0.2778], ["B", "4h", "1/3", "2/3", 0.1947]], "relaxed_in": "r²SCAN", "starting_structure": "a measured one from the Crystallography Open Database"}, "ground_state": {"method": "r²SCAN", "program": "our DFT code", "energy_above_hull_meV_per_atom": 70, "magnetic_order_without_4f_moments": "ferromagnetic", "kind_of_order_is_decided_in_this_method": false}, "notes_on_the_results": {"notes": ["The free electrons' plasma energy is 2.55 eV (2.4 across c and 2.9 along c). The plasmon is given for light polarised along c, where the crystal conducts best. That polarisation's ε₁ first rises through zero at 9.56 eV, but with an ε₂ of 2.5 that is too damped to count as a plasmon. With such a loss a zero counts only if its width is under a fifth of its energy, and this one's width is more than that energy. The lowest zero that is sharp, or has little loss, is the plasmon at 14.17 eV.", "For light polarised along c, the ε₂ of the transitions between bands is already over 1 at 0.3 eV, the lowest energy that is looked at, so no onset is given. A clear window, in which it stays under 1 just above the plasmon, is looked for only where the plasmon lies under 5 eV.", "The absorption of a small sphere of it in water has no strong, clear peak between 0.5 and 5 eV, but rises to 69 μm² per μm³ by 5 eV. The sphere's plasmon needs ε₁ near −3.5 and a small ε₂.", "From 0.60 eV to 0.87 eV, ε₁ is negative for one polarisation and positive for another. But to count as hyperbolic it has to be larger in size than ε₂ in both, and no such range is 0.05 eV wide. Within that stretch it comes nearest at 0.76 eV, where ε is 0.35 + 62i across c and −23 + 69i along c.", "The remaining notes are on the crystal's structure and ground state.", "The magnetic order is undecided, since no other order was obtained on this structure.", "A distortion to a lower symmetry shifts atoms by up to 0.03 Å, which is averaged out in the structure that is given."]}, "run_times": {"this_property": ["Our DFT code, r²SCAN single point with independent-particle optics (30 atoms, 300 k-points, 480 bands, k·p interpolation between the k-points, spin-polarised): 20 min on 16 vCPUs (Intel Xeon)."]}}